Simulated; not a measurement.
{"formula": "Tl3InSn3S8", "space_group": "R-3m", "property": "Mössbauer parameters", "of": {"nucleus": "119Sn"}, "method": {"name": "r²SCAN+rVV10", "program": "dft", "known_error": "In our tests its isomer shifts missed 27 measured ones by 0.12 mm/s on average, and its splittings were typically a quarter off, and too large for tin(II)."}, "notes": ["The parameters are for atoms at rest. Velocities are for the γ ray of 23.87 keV. The splitting has the sign of eQVzz, for the excited level's tabulated quadrupole moment Q of −132 mb (Stone, IAEA, INDC(NDS)-0833, 2021).", "The isomer shift is against CaSnO₃ or SnO₂, from the density at the nucleus by a straight line that is fitted to the measured shifts of 27 sites. How well it ranks similar crystals hasn't been tested.", "Spin–orbit coupling is left out, which can move the gradients at and beside Tl, In and Sn. In our tests it moved some heavy elements' by next to nothing, and Bi's in Bi₂Se₃ by over half."], "structure": {"cell": {"a": 7.601, "c": 22.556}, "sites": [["Tl", "9d", 0.5, 0, 0.5], ["In", "3a", 0, 0, 0], ["Sn", "9e", 0.5, 0, 0], ["S", "6c", 0, 0, 0.2663], ["S", "18h", 0.1661, 0.8339, 0.0656]], "relaxed_in": "r²SCAN+rVV10", "starting_structure": "a calculated one from the Alexandria database"}, "values": {"sites": {"Sn": {"isomer_shift_mm_per_s": 2.11, "quadrupole_splitting_mm_per_s": -0.26, "Vzz_1e21_V_per_m2": 3.13, "asymmetry": 0.35, "Vzz_axis": "at 78° to its shortest bond (to S)"}}}, "ground_state": {"method": "r²SCAN+rVV10", "program": "dft", "energy_above_hull_meV_per_atom": 49, "magnetic_order": "none"}, "notes_on_the_results": {"notes": ["By Löwdin's projections, Sn's valence shell holds 1.42 s and 1.88 p electrons, of which the p orbital along the axis of Vzz holds 0.61 electrons, and the two across it 0.63 each on average. These counts move charge from anions to cations, so they compare only between sites with like neighbours, and to about 0.03 electron. In our tests an imbalance of under 0.2 electron followed the gradient poorly. In a few test crystals an s electron was worth about +3.6 mm/s of shift, and a p electron −0.4."]}, "run_times": {"this_property": ["r²SCAN+rVV10 single point with electric field gradients, 2 runs (15 atoms): 8 s (245 k-points) and 22 s (675 k-points) on 16 vCPUs.", "r²SCAN+rVV10 single point (15 atoms, 245 k-points): 23 s on 16 vCPUs (Intel Xeon).", "Together these used 14 vCPU-minutes."]}}